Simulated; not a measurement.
{"formula": "PbGe(PO4)2", "space_group": "C2/c", "property": "refractive index and optical absorption", "method": {"name": "r²SCAN with spin–orbit coupling, by independent particles, with the shift that would give HSE06's gap without the coupling, and without excitons, local fields or phonons", "program": "dft", "known_error": "In our tests it missed 15 measured gaps of compounds of Tl, Pb or Bi by 0.4 eV on average, mostly too low, and eight refractive indices were 4% too high."}, "notes": ["Each transition is smeared by 0.1 eV, which limits how well an onset is placed.", "The remaining notes are on the crystal's structure and ground state.", "The gap in r²SCAN is typically 20 to 30% too narrow, by our tests.", "With spin–orbit coupling a gap in r²SCAN is usually too narrow, so it needn't be nearer the real one than the gap without."], "structure": {"cell": {"a": 16.518, "b": 5.065, "c": 7.979, "beta": 115.11}, "sites": [["Pb", "4e", 0, 0.673, 0.25], ["Ge", "4c", 0.25, 0.25, 0], ["P", "8f", 0.1494, 0.2395, 0.2649], ["O", "8f", 0.0554, 0.2852, 0.1173], ["O", "8f", 0.1515, 0.0272, 0.8641], ["O", "8f", 0.1694, 0.4643, 0.4105], ["O", "8f", 0.2234, 0.2309, 0.1996]], "relaxed_in": "r²SCAN", "starting_structure": "a calculated one from the Materials Cloud three-dimensional crystals database, as copied in the data set Massive Atomic Diversity"}, "values": {"refractive_index_at_long_wavelengths": 1.79, "electronic_permittivity": 3.2, "refractive_index_at_589_nm": 1.81, "refractive_index_at_589_nm_by_polarisation": {"at 4° from c": 1.8, "along b": 1.8, "nearly perpendicular to the bc plane": 1.83}, "birefringence_at_long_wavelengths": 0.032, "birefringence_at_589_nm": 0.033, "abbe_number": 45, "onset_of_direct_absorption_at_1_per_μm_eV": 5.76, "onset_above_band_gap_eV": 0.32, "onset_of_direct_absorption_at_10_per_μm_eV": 5.91, "direct_absorption_at_589_nm_per_μm": 0, "efficiency_of_an_ideal_solar_cell_0.5_μm_thick_by_direct_absorption_percent": 0.0}, "ground_state": {"method": "r²SCAN", "program": "dft", "energy_above_hull_meV_per_atom": 0, "magnetic_order": "none"}, "notes_on_the_results": {"notes": ["Every transition is moved up by 1.00 eV, which without the coupling would make the least direct gap 5.89 eV, as in HSE06. The coupling narrows r²SCAN's least direct gap by 0.45 eV, to 4.44 eV, which the shift makes 5.45 eV. It narrows r²SCAN's band gap by 0.45 eV, and the same change turns the 5.89 eV in HSE06 into 5.45 eV.", "Direct absorption that is under 1 per μm, but can still matter in a thick piece, begins at the least direct gap of 5.45 eV.", "The polarisations' onsets lie close together: their spread, from where one reaches 1 per μm to where all do, is 0.08 eV.", "Up to 12 eV, the mean ε₂, smoothed, has peaks of 2.4 at 6.2 eV, 3.2 at 7.9 eV and 3.2 at 8.6 eV.", "Without the coupling, by the same functional and shift, absorption would reach 1 per μm at 6.37 eV, which is 0.48 eV above its band gap of 5.89 eV; the spread between polarisations would be 0.18 eV; the index at 589 nm would be 1.80; the Abbe number would be 50.2; a film's efficiency would be 0.0%."]}, "run_times": {"this_property": ["r²SCAN single point (24 atoms, 36 k-points): 9 s on 4 vCPUs (AMD EPYC).", "r²SCAN single point (24 atoms, 135 k-points): 14 s on 16 vCPUs (AMD EPYC).", "HSE06 single point with band energies (24 atoms, 16 k-points, bands at 4 k-points): 21 s on 16 vCPUs (AMD EPYC).", "r²SCAN+SOC single point with band energies (24 atoms, 36 k-points, with a search for the band edges over many further k-points): 19 s on 16 vCPUs (AMD EPYC).", "r²SCAN+SOC single point with independent-particle optics (24 atoms, 135 k-points, 1,080-point k-mesh for the optics, 136 empty bands): 38 min on 32 vCPUs (AMD EPYC).", "r²SCAN single point with independent-particle optics (24 atoms, 135 k-points, 1,080-point k-mesh for the optics, 68 empty bands): 3.3 min on 16 vCPUs (AMD EPYC).", "r²SCAN single point with independent-particle optics (24 atoms, 60 k-points, 68 empty bands): 12 min on 4 vCPUs (AMD EPYC).", "Together these used 22 vCPU-hours."]}}